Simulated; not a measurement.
{"formula": "C8H18N3OP", "space_group": "P-1", "property": "effective masses", "method": {"name": "r²SCAN+rVV10 without spin–orbit coupling or phonons, as the bare bands' conductivity masses, averaged over each edge's carriers at 300 K", "program": "The DFT code and BoltzTraP2 26.3.1"}, "notes": ["A carrier's mass is the harmonic mean over directions.", "The distance to the next band is the least at one k-point, among the states within 0.1 eV of the edge.", "A density-of-states mass gives the effective density of states at 300 K, and can lie under the conductivity mass where a band isn't parabolic.", "Coordinates of k are in the reciprocal axes of the conventional cell.", "The remaining notes are on the crystal's structure and ground state.", "In a crystal of molecules, the gap in r²SCAN+rVV10 was typically 35 to 45% narrower than by G₀W₀ in our tests."], "caution": "Some of these results are doubtful; see the notes after them.", "structure": {"cell": {"a": 5.212, "b": 9.413, "c": 11.147, "alpha": 95.77, "beta": 96.79, "gamma": 102.12}, "sites": [["C", "2i", 0.0406, 0.3108, 0.4649], ["C", "2i", 0.091, 0.4449, 0.8171], ["C", "2i", 0.1824, 0.2248, 0.3844], ["C", "2i", 0.2098, 0.3181, 0.8485], ["C", "2i", 0.2516, 0.3053, 0.9827], ["C", "2i", 0.2759, 0.098, 0.4292], ["C", "2i", 0.3323, 0.3112, 0.298], ["C", "2i", 0.3843, 0.2619, 0.7675], ["H", "2i", 0.0519, 0.4434, 0.7187], ["H", "2i", 0.0477, 0.7548, 0.4688], ["H", "2i", 0.0966, 0.5623, 0.1466], ["H", "2i", 0.0613, 0.2776, 0.0166], ["H", "2i", 0.1152, 0.6536, 0.5906], ["H", "2i", 0.179, 0.4088, 0.514], ["H", "2i", 0.1956, 0.349, 0.2333], ["H", "2i", 0.2223, 0.5498, 0.8568], ["H", "2i", 0.2198, 0.9593, 0.9665], ["H", "2i", 0.2457, 0.0705, 0.5195], ["H", "2i", 0.361, 0.4104, 0.033], ["H", "2i", 0.4101, 0.9624, 0.8531], ["H", "2i", 0.3614, 0.2221, 1.0036], ["H", "2i", 0.4438, 0.2466, 0.2469], ["H", "2i", 0.4472, 0.0702, 0.3937], ["H", "2i", 0.4305, 0.3147, 0.6879], ["H", "2i", 0.4704, 0.408, 0.3491], ["H", "2i", 0.4649, 0.7902, 0.192], ["P", "2i", 0.0038, 0.016, 0.7962], ["O", "2i", 0.234, 0.9867, 0.1407], ["N", "2i", 0.0315, 0.0745, 0.3424], ["N", "2i", 0.107, 0.185, 0.7611], ["N", "2i", 0.2214, 0.9462, 0.8744]], "relaxed_in": "r²SCAN+rVV10", "starting_structure": "a measured one from the Crystallography Open Database"}, "values": {"electron_mass_mₑ": 1.7, "electron_masses_by_direction_mₑ": {"at 5° from c": 1.2, "at 27° from [1−10]": 1.4, "at 12° from [110]": 5.3}, "electron_density_of_states_mass_mₑ": 2.4, "effective_density_of_conduction_states_at_300_K_per_cm3": 9.3e+19, "conduction_bottom_at": "Γ", "distance_to_the_next_conduction_band_eV": 0.35, "hole_mass_mₑ": 17, "hole_masses_by_direction_mₑ": {"at 6° from c": 8.3, "at 28° from the normal to the bc plane": 28, "at 2° from [1−10]": 44}, "hole_density_of_states_mass_mₑ": 11, "effective_density_of_valence_states_at_300_K_per_cm3": 9.1e+20, "valence_top_at": "zone-boundary point k = (0.5, −0.5, 0)", "distance_to_the_next_valence_band_eV": 0.0}, "ground_state": {"method": "r²SCAN+rVV10", "program": "dft", "energy_above_hull_meV_per_atom": 145, "magnetic_order": "none"}, "notes_on_the_results": {"notes": ["A check of the slopes at some points suggests that the interpolation makes the holes about 8% too heavy.", "The remaining notes are on the crystal's structure and ground state.", "Its volume ends 8% smaller than in the measured structure from which it began. The calculation leaves out thermal and zero-point expansion."], "on_the_method": {"known_error": "We have no test on crystals of molecules or on bands as narrow as its holes', whose masses depend strongly on the functional, and whose real carriers often hop as small polarons."}}, "run_times": {"this_property": ["r²SCAN+rVV10 single point with band energies, 6 runs (62 atoms, 20 k-points): from 8 s (bands at 1 k-point) to 97 s (bands at 320 k-points) on 16 vCPUs, summing to 3.9 min.", "BoltzTraP2, band interpolation and Boltzmann transport (62 atoms, 6 bands, 586 irreducible k-points): 9 s on 4 vCPUs (Intel Xeon).", "Together these used 63 vCPU-minutes."]}}